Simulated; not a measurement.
{"formula": "CaLu2O4", "space_group": "Fd-3m", "property": "band gap", "method": {"name": "HSE06, without phonons or spin–orbit coupling, but for the values that name the coupling", "program": "dft"}, "notes": ["The change that spin–orbit coupling makes to the gap is from HSE06 made self-consistent with it."], "structure": {"origin_choice": 2, "cell": {"a": 9.426}, "sites": [["Ca", "8a", 0.125, 0.125, 0.125], ["Lu", "16d", 0.5, 0.5, 0.5], ["O", "32e", 0.2638, 0.2638, 0.2638]], "relaxed_in": "r²SCAN", "starting_structure": "a calculated one from the Open Quantum Materials Database"}, "values": {"band_gap_eV": 5.44, "gap_type": "indirect", "valence_top_at": "X", "conduction_bottom_at": "Γ", "least_direct_gap_eV": 5.52, "least_direct_gap_at": "Γ", "band_gap_with_spin_orbit_eV": 5.42, "least_direct_gap_with_spin_orbit_eV": 5.49}, "ground_state": {"method": "r²SCAN", "program": "dft", "energy_above_hull_meV_per_atom": 36, "band_gap_eV": 4.24, "magnetic_order": "none"}, "notes_on_the_results": {"on_the_method": {"known_error": "In our tests on crystals other than halides to which it gave 4 to 6 eV, HSE06 missed 14 measured band gaps by 0.4 eV on average, nearly always too narrow, and 28 edges of absorption by as much, either way."}}, "run_times": {"this_property": ["HSE06 single point with band energies (14 atoms, 3×3×3 k-mesh, bands at 3 k-points): 19 s on 16 vCPUs (AMD EPYC).", "r²SCAN+SOC single point with band energies (14 atoms, 3×3×3 k-mesh, with a search for the band edges over many further k-points): 5 s on 16 vCPUs (AMD EPYC).", "HSE06+SOC single point with band energies (14 atoms, 3×3×3 k-mesh, bands at 1 k-point): 80 s on 32 vCPUs (AMD EPYC).", "Together these used 49 vCPU-minutes."]}}